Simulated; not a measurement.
{"fragment": "SiI3CH2CHCH2", "formula": "SiC3H5I3", "face": "δ-Ni₂Si(100)", "about": "Part of a network of reactions for the thermal atomic layer deposition of Ni2Si on itself. The slab was cut from the crystal at rev-vdW-DF2's lattice (a = 5.016, b = 3.715, c = 7.040 Å), and is 6.9 Å thick, with its lowest 44% of atoms held and Ni outermost. In rev-vdW-DF2 it had the lowest surface energy, by only 1 to 3%, of 57 endings of 9 low-index faces that aren't polar, each in its smallest cell, at chemical potentials midway between those of the film's equilibria with its two neighbouring solids. In rev-vdW-DF2's tests of this slab with Cl, CO and an adatom, a finer k-mesh than the energies' moved an energy of adsorption by up to 0.007 eV (0.5%), a wider cell (where the site was the same) by 0.009 eV (0.7%), and more held layers by 0.07 eV (5.0%), where the percentages are of those energies' mean size. The film is taken to be this form of the crystal, though it may grow in another, or be amorphous.", "method": "Plane-wave PAW DFT. rev-vdW-DF2 made the structures and vibrations, from starts that learned potentials proposed, and r²SCAN+rVV10, optB88-vdW and RPBE are single points on those structures. optB88-vdW is close kin to rev-vdW-DF2, so their agreement shows little, and RPBE has no dispersion, so it binds large fragments too weakly. A star marks what is adsorbed. Each fragment is alone in its cell on a clean face, where a film that grows is crowded and rough. Energies are electronic, with no zero-point energy unless they say so. The slab is Ni48Si24, with its lowest 32 atoms held, in a cell of 1.05 nm² by 25 Å, with a dipole correction. Its k-mesh is 2×2 shifted for structures and 3×3 for energies, which are extrapolated from a Gaussian smearing of 0.2 eV. Each energy had a search for lower electronic states. rev-vdW-DF2's also tested for a magnet, and the other methods have spin only where it found one. Free molecules and solids were relaxed in rev-vdW-DF2 too, in cells and meshes of their own, and each method has one cutoff for them and the slab. Atoms count as bonded within 1.22 times the sum of their covalent radii plus 0.1 Å, and hollows of different stacking aren't told apart. Wavenumbers are with the slab held still, so by the reduced mass the stretch of a bond to one of its atoms is too low, by up to about half where that atom is much the lighter.", "search": "The learned potential PET-MAD relaxed 112 starts, which were made by bringing the free molecule down onto the face, and as that could put its centre on the slab, 72 more that were docked. It then tried 96 changes to the lowest. Another learned potential relaxed 144 more starts. DFT relaxed 5 of the proposed structures.", "known_errors": ["Against 9 binding energies of H, O and small molecules on Ru, Rh and Ir, derived from measurements, the mean absolute error was 0.33 eV (29% of the mean size) in rev-vdW-DF2, 0.49 (43%) in r²SCAN+rVV10, 0.33 (29%) in optB88-vdW and 0.29 (25%) in RPBE. In rev-vdW-DF2, all of them were too strong. RPBE's error is mostly that of NH₃ and two alkanes, which it binds too weakly or not at all. In rev-vdW-DF2, 7 differences between them of over 0.2 eV (0.61 on average) were 25% off, and 100% had the right sign. So rev-vdW-DF2 missed our pass mark (0.2 eV and 25%, with differences under 50% off and 85% right in sign). Trends between faces are barely tested. No measured case had a halogen, a precursor or a large ligand, or was on Mo or a compound.", "A random 75 early fragments were searched again, about three times as hard and from another seed. In rev-vdW-DF2 that found a state over 0.1 eV lower (3% of a mean formation energy) in 6 of them, by at most 0.8 eV. The larger ones among them had had about 50 to 65 starts on PET-MAD, where later ones have 112."], "adsorption_energy_eV": {"reaction": "SiI3CH2CHCH2(g) → SiI3CH2CHCH2*", "rev-vdW-DF2": -2.45, "r²SCAN+rVV10": -2.69, "optB88-vdW": -2.45, "RPBE": -0.75, "range": "1.94 eV, 93% of their mean size (0.24 eV without RPBE)", "signs": "agree"}, "formation_energy_eV": {"reaction": "3 CH4(g) + SiH4(g) + 3 HI(g) → SiI3CH2CHCH2* + 7 H2(g)", "rev-vdW-DF2": -1.64, "r²SCAN+rVV10": -1.62, "optB88-vdW": -1.74, "RPBE": 0.73, "range": "2.47 eV, 172% of their mean size (0.12 eV without RPBE)", "signs": "differ, but only by RPBE's"}, "desorption": {"about": "Whole, by detailed balance with an ideal gas, assuming that every collision sticks with no barrier, on 15 sites a nm². It may react sooner. The adsorbate's atoms vibrate harmonically on a rigid slab, with imaginary modes and those under 50 cm⁻¹ raised to that, which understates the entropy of what is loosely bound.", "°C": [200, 300, 400], "rev-vdW-DF2_zero_point_change_on_adsorbing_eV": 0.01, "free_energy_of_adsorption_at_10_Pa_eV": {"rev-vdW-DF2": [-0.87, -0.55, -0.23], "r²SCAN+rVV10": [-1.12, -0.8, -0.48], "optB88-vdW": [-0.87, -0.55, -0.23]}, "log10_rate_constant_per_s": {"rev-vdW-DF2": [-5.7, -1.3, 1.8], "r²SCAN+rVV10": [-8.3, -3.5, -0.1], "optB88-vdW": [-5.7, -1.3, 1.8], "range": [2.6, 2.2, 1.9]}, "unbound_at_this_structure_or_too_weakly_bound_for_a_rate_in": ["RPBE"]}, "in_rev-vdW-DF2": {"bonded": "C to 1 Ni (×2); I to 1 Ni (×2)", "bonds_to_the_slab_Å": {"C1–Ni(s)": [2.06], "C4–Ni(s)": [2.08], "I10–Ni(s)": [2.52], "I12–Ni(s)": [2.54]}, "own_bonds_Å": {"C1–C4": 1.42, "C4–C6": 1.51, "C6–Si9": 1.89, "Si9–I10": 2.52, "Si9–I11": 2.47, "Si9–I12": 2.54}, "bader_charge_e": -0.07, "bader_charges_e": {"C1": -0.14, "C4": -0.11, "C6": -0.7, "Si9": 1.75, "I10": -0.3, "I11": -0.45, "I12": -0.31}, "work_function_eV": {"clean": 4.95, "with_it": 4.21}, "d_band_centre_of_the_bonded_atoms_when_clean_eV": -1.43, "largest_move_of_a_slab_atom_Å": 0.61, "wavenumbers_cm-1": "22 28 30 41 61 68 87 99 105 110 156 212 243 306 345 359 376 468 667 696 745 869 895 920 1066 1114 1145 1211 1336 1365 1438 2842 2946 2996 3016 3086", "poses_and_their_eV_above_it_on_the_structures_mesh": [["C to 1 Ni (×2); I to 1 Ni (×2)", 0.0], ["C to 1 Ni (×2); I to 1 Ni (×2)", 0.2]], "structure_Å": "C1 0.00 0.00 1.91; H2 -0.93 0.51 2.16; H3 0.07 -1.04 2.25; C4 1.18 0.77 1.80; H5 1.08 1.85 1.93; C6 2.54 0.18 2.12; H7 2.45 -0.78 2.64; H8 3.14 -0.03 1.21; Si9 3.69 1.25 3.16; I10 3.45 3.68 2.55; I11 3.33 0.97 5.59; I12 6.09 0.64 2.57; Ni(s) 0.45 0.29 -0.08; Ni(s) 3.54 3.52 0.04; Ni(s) 6.22 0.96 0.06"}, "doubts": ["Some of these results are doubtful; see the notes after them."], "notes_on_the_results": {"doubts": ["In DFT 1 of its 5 starts didn't stay whole, and the lowest of those became SiI2CH2CHCH2* + I*, so this minimum may be a high and short-lived one, whose energy is no guide to how strongly the face binds it."]}, "run_times": ["a search for a fragment's poses with the learned potential PET-MAD (84 atoms): 902 s on 16 vCPUs (AMD EPYC).", "relaxations with a learned potential, and not DFT (84 atoms): 20 s on one shared H100.", "rev-vdW-DF2 relaxation of a slab, 6 runs (72 to 84 atoms): 23 to 966 s each on 16 vCPUs (AMD EPYC, Intel Xeon).", "rev-vdW-DF2 single point on a slab, with a search for lower electronic states, 3 runs (72 to 84 atoms): 17 to 673 s each on 16 vCPUs (AMD EPYC, Intel Xeon).", "r²SCAN+rVV10 single point on a slab, with a search for lower electronic states, 2 runs (72 to 84 atoms): 100 to 306 s each on 16 vCPUs (AMD EPYC, Intel Xeon).", "optB88-vdW single point on a slab, with a search for lower electronic states, 2 runs (72 to 84 atoms): 37 to 87 s each on 16 vCPUs (AMD EPYC, Intel Xeon).", "RPBE single point on a slab, with a search for lower electronic states, 2 runs (72 to 84 atoms): 30 to 50 s each on 16 vCPUs (AMD EPYC).", "rev-vdW-DF2 force constants of an adsorbate by finite differences in the DFT code, 2 runs (84 atoms): 645 to 714 s each on 16 vCPUs (AMD EPYC, Intel Xeon)."]}